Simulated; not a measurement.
{"formula": "AlAs", "space_group": "F-43m", "property": "lattice thermal conductivity", "of": {"temperature_K": 300}, "method": {"name": "the phonons' Boltzmann equation with three-phonon, four-phonon and isotope scattering, and wave-like tunnelling between branches, on forces from r²SCAN", "program": "The DFT code, phono3py 4.13 and FourPhonon 1.3, with our own scripts for the force constants", "known_error": "In our test of r²SCAN near 300 K on 44 crystals that are bonded in three dimensions, it lay typically 13% above single crystals' measured values and 50% above polycrystals', and one in ten was off by a factor of 2."}, "notes": ["The conductivity is a mean over directions, for the perfect lattice as it is at 0 K, whether or not that survives to this temperature.", "The force constants were fitted to the forces in 76 randomly displaced supercells, with Born charges found by perturbation theory with r²SCAN.", "The strongest bonds set the cubic forces' share, which says little of a loosely held atom.", "The carriers' medians are weighted by the heat that each mode carries, and that of the free path needn't be the product of the other two. These medians follow whichever modes still carry the heat, so more scattering can raise them.", "Branches are counted from the lowest at each wavevector.", "The phonons' mesh has 9,261 wavevectors, and a listed mode's share of the heat is that of all its equivalent wavevectors together. The modes nearest Γ also stand for the longer waves that the mesh misses, so their shares, and those of the lowest frequencies, depend on the mesh. The four-phonon rates are sampled at random, so the lifetime and share of a mode that is scattered mostly that way can be far off.", "The grains' walls are taken to scatter every phonon.", "Wavevectors q are in the reciprocal axes of the conventional cell.", "The remaining notes are on the crystal's structure and ground state.", "The gap in r²SCAN is typically 20 to 30% too narrow, by our tests."], "structure": {"cell": {"a": 5.678}, "sites": [["Al", "4a", 0, 0, 0], ["As", "4c", 0.25, 0.25, 0.25]], "relaxed_in": "r²SCAN", "starting_structure": "a measured one from the Crystallography Open Database"}, "values": {"conductivity_W_per_m_K": 100, "isotopically_pure_conductivity_W_per_m_K": 100, "conductivity_in_100_nm_grains_W_per_m_K": 28, "lattice_thermal_diffusivity_mm2_per_s": 64, "isochoric_heat_capacity_MJ_per_m3_K": 1.59, "heat_carriers": {"median_free_path_nm": 410, "median_speed_km_per_s": 3.2, "median_lifetime_ps": 100, "percent_of_heat_capacity_that_carries_half_the_heat": 2.9}, "frequency_below_which_heat_is_carried_cm-1": {"50%": 83, "90%": 125}, "percent_of_heat_by_frequency_cm-1": {"0 to 20": 4, "20 to 40": 12, "40 to 60": 15, "60 to 80": 16, "80 to 100": 18, "100 to 120": 23, "120 to 140": 7, "140 to 160": 2, "over 160": 4}, "percent_of_heat_by_branch": {"1": 29, "2": 40, "3": 30, "4": 0, "5": 0, "6": 1}, "modes_that_carry_the_most_heat": [{"branch": 3, "at": "q = (1/21, 1/21, 1/21)", "equivalent_wavevectors": 8, "frequency_cm-1": 31, "speed_km_per_s": 6.4, "lifetime_ps": 410, "percent_of_heat": 2.4}, {"branch": 3, "at": "q = (2/21, 0, 0)", "equivalent_wavevectors": 6, "frequency_cm-1": 31, "speed_km_per_s": 5.6, "lifetime_ps": 730, "percent_of_heat": 2.2}, {"branch": 3, "at": "q = (2/21, 2/21, 0)", "equivalent_wavevectors": 12, "frequency_cm-1": 48, "speed_km_per_s": 5.9, "lifetime_ps": 400, "percent_of_heat": 2.2}, {"branch": 3, "at": "q = (1/7, 1/21, 1/21)", "equivalent_wavevectors": 24, "frequency_cm-1": 55, "speed_km_per_s": 5.9, "lifetime_ps": 190, "percent_of_heat": 2.0}, {"branch": 1, "at": "q = (1/21, 1/21, 1/21)", "equivalent_wavevectors": 8, "frequency_cm-1": 15, "speed_km_per_s": 3.1, "lifetime_ps": 1500, "percent_of_heat": 2.0}, {"branch": 2, "at": "q = (1/21, 1/21, 1/21)", "equivalent_wavevectors": 8, "frequency_cm-1": 15, "speed_km_per_s": 3.1, "lifetime_ps": 1500, "percent_of_heat": 2.0}, {"branch": 3, "at": "q = (1/7, 1/7, 1/21)", "equivalent_wavevectors": 24, "frequency_cm-1": 74, "speed_km_per_s": 5.8, "lifetime_ps": 150, "percent_of_heat": 1.3}, {"branch": 2, "at": "q = (1/7, 1/21, 1/21)", "equivalent_wavevectors": 24, "frequency_cm-1": 33, "speed_km_per_s": 3.4, "lifetime_ps": 380, "percent_of_heat": 1.3}], "heat_capacity_weighted_anharmonic_linewidth_percent_of_frequency": 0.28, "cubic_forces_at_classical_thermal_displacements_percent_of_harmonic": 16, "four_phonon_percent_of_heat_carrying_phonons_scattering": 18, "tunnelling_percent_of_conductivity": 0}, "measured": ["The measured thermal conductivity of the lattice is 98 W/(m K), at 300 K (quoted by Toher et al., arXiv:1407.7789, 2014).", "Defects scatter too, so a real sample's value tends to lie below a perfect crystal's.", "Measured: thermal conductivity 91 W/(m K) (300 K, handbook value).", "Measured: thermal conductivity 84 W/(m K) (bulk, approximate value)."], "ground_state": {"method": "r²SCAN", "program": "dft", "energy_above_hull_meV_per_atom": 0, "magnetic_order": "none"}, "notes_on_the_results": {"notes": ["The conductivity would be 25% higher without four-phonon scattering, and unchanged in the relaxation-time approximation.", "Our own correction for the longest sound waves, which phono3py's mesh samples poorly, gives 6% of the conductivity.", "A separate calculation of its harmonic spectrum, by frozen waves, found no imaginary mode at its own wavevectors."]}, "run_times": {"this_property": ["Drawing of randomly displaced supercells: 1 s on 4 vCPUs (AMD EPYC).", "r²SCAN single point, 68 runs: from 5 s (16 atoms, 12 k-points) to 24 s (32 atoms, 9 k-points) on 4 vCPUs (AMD EPYC), summing to 13 min.", "r²SCAN single point, 12 runs: from 6 s (32 atoms, 12 k-points) to 14 s (30 atoms, 32 k-points) on 16 vCPUs, summing to 1.9 min.", "r²SCAN DFPT permittivity and Born charges with their ground state (2 atoms, 7×7×7 k-mesh, 8×8×8 k-mesh for the field's response in a reduced basis): 14 s on 4 vCPUs (Intel Xeon).", "phono3py and FourPhonon, phonon Boltzmann transport with three-phonon scattering and randomly sampled four-phonon processes, after a fit of force constants to given forces (2 atoms, 9,261 three-phonon q-points): 92 s on 16 vCPUs (AMD EPYC).", "Together these used 1.8 vCPU-hours."]}}